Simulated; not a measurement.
{"formula": "Ca7NbSi4O17F", "space_group": "Pc", "property": "surface energy and band edges", "of": {"face": "(0 1 1)", "terminations": ["half a plane of O, with O (out of Si2O) at 0.42 Å, O at 0.73 Å, O at 1.02 Å, 2 Si at 1.37 Å, 2 Ca at 1.52 Å and O at 1.89 Å beneath it as cut", "2 O, with O at 0.91 Å, O at 1.11 Å, 2 Si (out of Si2O) at 1.30 Å, Ca2O at 1.50 Å, half a plane of O at 1.78 Å and O at 2.44 Å beneath it as cut"]}, "method": {"name": "r²SCAN on a slab", "program": "dft"}, "notes": ["The cut isn't flat, but goes round some atoms.", "The cut breaks 17.6 Ca–O (2.28 to 2.95 Å) and 0.9 Nb–O (2.25 Å) bonds per nm², for the two new faces together.", "The slab's two sides differ, so its energy and stress are their means, and any pair of numbers is in the order of the terminations.", "The slab is bare and stoichiometric. A learned potential (PET-OMat) chose its cut.", "The remaining notes are on the crystal's structure and ground state.", "In a wide-gap oxide of Ti, V, Nb, Ta, Mo or W, the gap in r²SCAN is typically 0 to 15% below the measured edge of absorption, by our tests."], "caution": "Some of these results are doubtful; see the notes after them.", "structure": {"cell": {"a": 7.382, "b": 10.436, "c": 10.824, "beta": 109.7}, "sites": [["Ca", "2a", 0, 0.1197, 0], ["Ca", "2a", 0.1358, 0.3345, 0.7345], ["Ca", "2a", 0.2054, 0.1479, 0.3773], ["Ca", "2a", 0.3299, 0.3643, 0.152], ["Ca", "2a", 0.5132, 0.1294, 0.9783], ["Ca", "2a", 0.647, 0.3466, 0.7478], ["Ca", "2a", 0.7135, 0.1677, 0.3908], ["Nb", "2a", 0.8258, 0.3603, 0.1271], ["Si", "2a", 0.0321, 0.4321, 0.4495], ["Si", "2a", 0.3347, 0.0535, 0.6924], ["Si", "2a", 0.4492, 0.4458, 0.4323], ["Si", "2a", 0.8959, 0.0581, 0.7018], ["O", "2a", 0.0158, 0.2805, 0.4687], ["O", "2a", 0.0565, 0.2629, 0.1862], ["O", "2a", 0.1131, 0.0306, 0.6942], ["O", "2a", 0.2602, 0.4733, 0.4776], ["O", "2a", 0.3155, 0.002, 0.5481], ["O", "2a", 0.3912, 0.2021, 0.727], ["O", "2a", 0.4181, 0.4694, 0.8011], ["O", "2a", 0.4561, 0.0348, 0.3138], ["O", "2a", 0.4541, 0.2974, 0.3941], ["O", "2a", 0.6244, 0.4877, 0.5627], ["O", "2a", 0.6418, 0.271, 0.1788], ["O", "2a", 0.7518, 0.2797, 0.9635], ["O", "2a", 0.7622, 0.0058, 0.5608], ["O", "2a", 0.8745, 0.2091, 0.7253], ["O", "2a", 0.9067, 0.4871, 0.3052], ["O", "2a", 0.9031, 0.0236, 0.3302], ["O", "2a", 1.0053, 0.4953, 0.0756], ["F", "2a", 0.233, 0.2528, 0.9564]], "relaxed_in": "r²SCAN", "starting_structure": "a measured one from the Crystallography Open Database", "slab": {"atoms": 180, "thickness_A": 21.9, "surface_cell": {"a": 7.38, "b": 15.04, "gamma": 76.0}}}, "values": {"mean_surface_energy_J_per_m2": null, "ionisation_energy_eV": null, "electron_affinity_eV": null}, "ground_state": {"method": "r²SCAN", "program": "dft", "energy_above_hull_meV_per_atom": 0, "magnetic_order": "none"}, "notes_on_the_results": {"notes": ["As cut, the slab has an electric field inside, from a polar cut or from charge that passes between its sides, and it wasn't relaxed. Another termination of this face needn't have one. Such a field tilts a slab's levels, and makes its energy depend on its thickness. So its figures are unreliable, and none is given as a value."], "on_the_method": {"known_error": "None applies, since it gives no value."}}, "run_times": {"this_property": ["The learned potential PET-OMat, first guess at the structure, which DFT may not use (60 atoms): 22 s on 4 vCPUs (Intel Xeon).", "The learned potential PET-OMat, screening and relaxations of candidate slabs, 6 runs: from 10 s (at most 128 atoms) to 24 min (at most 200 atoms, 6 faces) on 16 vCPUs, summing to 65 min.", "r²SCAN single point, 23 runs: from 18 s (60 atoms, 14 k-points) to 18 min (180 atoms, 32 k-points, cell with vacuum) on 16 vCPUs (AMD EPYC), summing to 79 min.", "r²SCAN single point, 2 runs (300 atoms, 18 k-points, cell with vacuum): 14 to 16 min each on 32 vCPUs.", "r²SCAN relaxation in a fixed cell, 4 runs (cell with vacuum): from 44 s (60 atoms, 6 k-points, 9 steps) to 2.5 min (180 atoms, 4 k-points, 6 steps) on 16 vCPUs (AMD EPYC), summing to 6.5 min.", "r²SCAN single point with band energies, 3 runs: from 16 s (60 atoms, 12 k-points, bands at 1 k-point) to 6.2 min (180 atoms, 4 k-points, bands at 14 k-points, cell with vacuum) on 16 vCPUs (AMD EPYC), summing to 9.4 min.", "r²SCAN single point with band energies (60 atoms, 6 k-points, bands at 1 k-point): 34 s on 4 vCPUs (AMD EPYC).", "HSE06 single point with band energies (60 atoms, 6 k-points, bands at 3 k-points): 79 s on 16 vCPUs (AMD EPYC).", "HSE06 single point, 2 runs (cell with vacuum): 91 s (60 atoms, 4 k-points) and 2.6 min (120 atoms, 2 k-points) on 16 vCPUs (AMD EPYC).", "Together these used 60 vCPU-hours.", "These runs were for 7 cuts of its faces together."]}}